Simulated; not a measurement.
{"reaction": "SiMe3(NHiPr) → SiMe3 + NHiPr", "what": "Loss of NHiPr from (isopropylamino)trimethylsilane as a radical, in the gas", "ligands": {"Me": "methyl", "NHiPr": "isopropylamido"}, "about": "Each species is calculated as one uncharged molecule in vacuum, in its lowest form found, whatever its form in a real solid, liquid or vapour. Molecules are chosen to fill series, and some have never been made.", "series": ["Loss of NHiPr from MMe3(NHiPr) as a radical, in the gas", "Loss of X from SiMe3X as a radical, in the gas", "Loss of NHiPr from Si(NHiPr)Z3 as a radical, in the gas"], "method": {"program": "The DFT code, in Gaussian basis sets, with all electrons and scalar relativity (X2C).", "structures": "Shapes, conformers and spins were searched with the learned potential OrbMol-v2. The lowest few of each spin were then relaxed in PBE0-D3(BJ), which also gave the harmonic vibrations. That used x2c-TZVPPall on C and H, and the energies' basis on other atoms.", "energies": "Single points on those structures, each with a search for lower electronic states, in x2c-TZVPPall (quadruple zeta from K on) with added diffuse functions, and with no counterpoise correction. Open shells are unrestricted, and so is a singlet where that lowers it. Each species has the spin that is lowest in ωB97M-V, which is the main method. ωB97M(2) is a double hybrid.", "CCSD(T)": "On restricted Hartree–Fock orbitals, in x2c-TZVPPall, plus MP2's change on going to x2c-QZVPPall with added diffuse functions. Hf to Hg instead have cc-pwCVTZ-PP and cc-pwCVQZ-PP, with core potentials. The valence is correlated, with any shells just under it, and the rest is frozen. It isn't extrapolated to a complete basis.", "thermal_terms": "An ideal gas at 1 bar, of rigid rotors with PBE0-D3(BJ)'s unscaled harmonic vibrations. The entropy of modes under about 100 cm⁻¹ is damped by Grimme's formula. Only one conformer counts, so entropies and free energies of floppy molecules are rough. All the methods share these terms, and the spin–orbit shift.", "charges_and_bond_orders": "Intrinsic charges and spin populations come from the DFT code's own form of intrinsic atomic orbitals, and bond orders are Wiberg–Mayer indices in similar orbitals.", "spin_orbit_coupling": "Only degenerate radicals' first-order lowering is counted, from their PBE0 orbitals, or for a free atom from the DFT code's built-in PBE atom."}, "check_against_measurements": "This reaction counts as unchecked, as the check had too few cases like it. On 36 measured main-group bond enthalpies (nearly all to H, halogens or alkyls, and none of them to Ga or In), ωB97M-V is off by a mean of 10 kJ/mol (3.1%), and passes the marks that were set beforehand.", "check_of_the_search": "Of 139 random reactions that were searched again, with 2.5 times the effort and other random starts, 0 of 263 species and 2 of 32 saddles came out over 4 kJ/mol lower. The largest fall in a barrier was 41 kJ/mol (13%). The reaction enthalpies moved by a mean of 0.1 kJ/mol (0.04%). That leaves out 1 whose repeat hadn't ended.", "products_less_reactants": {"enthalpy_at_298_K_kJ_per_mol": {"ωB97M-V": 436.0, "PBE0-D3(BJ)": 407.5, "r²SCAN-D4": 395.7, "ωB97M(2)": 435.5, "CCSD(T)": 430.0}, "agreement": "The 5 values agree on its sign. They span 40 kJ/mol, or 9% of ωB97M-V's.", "its_parts_kJ_per_mol": {"ωB97M-V electronic energy": 449.3, "spin–orbit shift": 0.0, "PBE0-D3(BJ) zero-point energy": -14.8, "heating to 298 K": 1.5}, "PBE0-D3(BJ)_entropy_at_298_K_J_per_mol_K": 185, "ωB97M-V_Gibbs_energy_at_1_bar_kJ_per_mol": {"298 K": 381, "500 K": 341, "700 K": 302}, "D3(BJ)_dispersion's_part_of_PBE0's_value_kJ_per_mol": 15.1}, "the_broken_bond_in_PBE0-D3(BJ)": {"ligand": "NHiPr", "distances_Å": {"Si–N": 1.724}, "bond_order": 0.87, "relaxed_force_constant_N_per_m": 396, "ligand's_intrinsic_charge_e": -0.36, "ligand's_Bader_charge_e": -0.79, "electronic_energy_to_part_the_unrelaxed_fragments_kJ_per_mol": 427, "their_relaxation_afterwards_kJ_per_mol": {"the rest": -1, "the ligand": -6}}, "ceilings_on_the_rate": {"method": "A rough ceiling, as no path was searched: the equilibrium constant, times the rate at which the two products would rejoin if every collision of hard spheres 5 Å across did so, and at most kT/h. A barrier to rejoining, a change of spin or the need to line up makes the real rate lower, perhaps by powers of ten. It's the forward rate alone, in the high-pressure limit, so a small molecule at a reactor's pressure can be far slower, and a surface far faster. The rates aren't checked against measurements, and an error of 10 kJ/mol changes one 8-fold at 300 °C. The methods share their entropies, whose error can be tenfold too, and isn't in the spread.", "200 °C": {"log10_of_the_rate_per_s": {"ωB97M-V": -28.4, "PBE0-D3(BJ)": -25.3, "r²SCAN-D4": -24.0, "ωB97M(2)": -28.4, "CCSD(T)": -27.8}, "spread_across_methods_in_powers_of_ten": 4.4, "in_ωB97M-V": {"set_by": "the products' parting", "ΔH_kJ_per_mol": 435, "log10_of_the_prefactor_of_exp(−ΔH/RT)_per_s": 19.5}}, "300 °C": {"log10_of_the_rate_per_s": {"ωB97M-V": -20.0, "PBE0-D3(BJ)": -17.4, "r²SCAN-D4": -16.4, "ωB97M(2)": -20.0, "CCSD(T)": -19.5}, "spread_across_methods_in_powers_of_ten": 3.7, "in_ωB97M-V": {"set_by": "the products' parting", "ΔH_kJ_per_mol": 434, "log10_of_the_prefactor_of_exp(−ΔH/RT)_per_s": 19.5}}, "400 °C": {"log10_of_the_rate_per_s": {"ωB97M-V": -14.1, "PBE0-D3(BJ)": -11.9, "r²SCAN-D4": -11.0, "ωB97M(2)": -14.1, "CCSD(T)": -13.6}, "spread_across_methods_in_powers_of_ten": 3.1, "in_ωB97M-V": {"set_by": "the products' parting", "ΔH_kJ_per_mol": 433, "log10_of_the_prefactor_of_exp(−ΔH/RT)_per_s": 19.4}}}, "species": [{"species": "SiMe3(NHiPr)", "name": "(isopropylamino)trimethylsilane", "formula": "C6H17NSi", "spin": "singlet", "starts_relaxed": {"by the learned potential": 32, "by DFT, until clearly higher": 3}, "in_PBE0-D3(BJ)": {"bonds_to_the_centre": [{"ligand": "Me", "count": 3, "distances_Å": {"Si–C": 1.873}, "bond_order": 0.86, "relaxed_force_constant_N_per_m": 282, "ligand's_intrinsic_charge_e": -0.31}, {"ligand": "NHiPr", "count": 1, "distances_Å": {"Si–N": 1.724}, "bond_order": 0.87, "relaxed_force_constant_N_per_m": 396, "ligand's_intrinsic_charge_e": -0.36}], "angles_degrees": {"C–Si–C": [108, 110, 111], "C–Si–N": [106, 109, 113]}, "centre's_charge_e": {"intrinsic": 1.3, "Bader": 2.94}, "dipole_moment_D": 0.44, "highest_filled_level_eV": -6.34, "orbital_gap_eV": 6.08, "zero_point_energy_kJ_per_mol": 580.8, "entropy_at_298_K_J_per_mol_K": 464, "strongest_harmonic_infrared_bands_[cm⁻¹,km/mol]": [[850, 152], [904, 129], [1204, 88], [1270, 97], [3125, 73]], "atoms_Å": "Si 0.000 0.000 0.000; C 1.558 -1.032 0.120; H 2.450 -0.402 0.110; H 1.564 -1.621 1.039; H 1.640 -1.726 -0.721; C -0.196 1.089 1.507; H 0.652 1.771 1.603; H -0.251 0.492 2.420; H -1.101 1.698 1.442; C 0.136 1.061 -1.543; H -0.732 1.716 -1.648; H 1.031 1.688 -1.518; H 0.195 0.441 -2.441; C -2.080 -3.348 -0.448; C -1.656 -2.021 -1.061; C -2.691 -1.525 -2.064; N -1.375 -1.039 -0.033; H -3.007 -3.222 0.120; H -1.315 -3.716 0.236; H -2.259 -4.105 -1.215; H -0.718 -2.190 -1.603; H -3.645 -1.342 -1.561; H -2.866 -2.258 -2.856; H -2.368 -0.590 -2.523; H -2.185 -0.789 0.512"}}, {"species": "SiMe3", "name": "trimethylsilicon", "formula": "C3H9Si", "spin": "doublet", "⟨S²⟩_in_ωB97M-V": 0.751, "starts_relaxed": {"by the learned potential": 16, "by DFT, until clearly higher": 1}, "in_PBE0-D3(BJ)": {"bonds_to_the_centre": [{"ligand": "Me", "count": 3, "distances_Å": {"Si–C": 1.879}, "bond_order": 0.93, "relaxed_force_constant_N_per_m": 273, "ligand's_intrinsic_charge_e": -0.28}], "angles_degrees": {"C–Si–C": [110]}, "centre's_charge_e": {"intrinsic": 0.85, "Bader": 2.1}, "centre's_intrinsic_spin_population": 0.89, "dipole_moment_D": 0.73, "highest_filled_level_eV": -5.2, "orbital_gap_eV": 3.71, "zero_point_energy_kJ_per_mol": 287.4, "entropy_at_298_K_J_per_mol_K": 337, "strongest_harmonic_infrared_bands_[cm⁻¹,km/mol]": [[725, 30], [860, 192], [1261, 46], [3029, 30], [3112, 22]], "atoms_Å": "Si 0.000 0.000 0.000; C 0.054 0.152 1.872; H -0.564 -0.611 2.349; H 1.072 0.048 2.250; H -0.323 1.133 2.182; C 1.090 1.308 -0.794; H 0.731 2.309 -0.529; H 1.080 1.225 -1.882; H 2.124 1.222 -0.457; C -1.767 0.159 -0.618; H -2.412 -0.603 -0.177; H -2.173 1.140 -0.350; H -1.819 0.059 -1.704"}}, {"species": "NHiPr", "name": "isopropylaminyl radical", "formula": "C3H8N", "smiles": "CC(C)[NH]", "spin": "doublet", "⟨S²⟩_in_ωB97M-V": 0.754}], "run_times": ["search over shapes, conformers and spins, with the learned potential OrbMol-v2, 3 runs (12 to 25 atoms): 18 to 116 s each on 4 vCPUs (AMD EPYC).", "PBE0-D3(BJ) relaxations and vibrations, in the DFT code (25 atoms): 159 s on 8 vCPUs (AMD EPYC).", "single points in four functionals, with PBE0's charges and bond orders, in the DFT code (25 atoms): 149 s on 8 vCPUs (AMD EPYC).", "PBE0-D3(BJ) relaxations and vibrations, in the DFT code, 2 runs (12 to 13 atoms): 30 to 43 s each on 4 vCPUs (AMD EPYC).", "single points in four functionals, with PBE0's charges and bond orders, in the DFT code, 2 runs (12 to 13 atoms): 47 to 61 s each on 4 vCPUs (AMD EPYC).", "CCSD(T) in a triple-zeta basis, and MP2 in a quadruple-zeta one, in the DFT code (25 atoms): 378 s on 32 vCPUs (AMD EPYC).", "CCSD(T) in a triple-zeta basis, and MP2 in a quadruple-zeta one, in the DFT code (13 atoms): 43 s on 16 vCPUs (AMD EPYC).", "CCSD(T) in a triple-zeta basis, and MP2 in a quadruple-zeta one, in the DFT code (12 atoms): 126 s on 8 vCPUs (AMD EPYC).", "PBE0-D3(BJ) single points of the two unrelaxed fragments, in the DFT code (13 atoms): 7 s on 8 vCPUs (AMD EPYC)."]}